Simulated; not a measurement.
{"formula": "AgAlTeSe", "space_group": "I2_12_12_1", "property": "point defect", "of": {"defect": "Te vacancy"}, "method": {"name": "HSE06 supercell at one k-point, with the atoms held where r²SCAN+rVV10 left them after a search in PBEsol, and corrected for its size", "program": "VASP 6.6.1, with our DFT code for the band gap and the permittivities, and pydefect 0.10.1 for the correction", "known_error": "Seven anion vacancies' levels were 0.5 eV from measured ones on average."}, "notes": ["Charges from +2 to −4 were calculated, in a supercell of 48 atoms whose images lie 11.4 Å apart. There, at one mean-value k-point, away from Γ, VASP relaxed 22 defect structures with PBEsol, and then, with r²SCAN+rVV10, the best at each charge that the defect held. A relaxation stops, often at its first step in the second functional, once it is predicted to gain under 4 meV more in the first or 8 meV in the second, and that gain is counted. One that runs out of steps may have up to 50 meV left. The size correction (after Kumagai and Oba) uses a static permittivity of 8.8 to 9.2 by axis.", "The remaining notes are on the crystal's structure and ground state.", "r²SCAN+rVV10 puts Cu's and Ag's filled d levels too high, so such a compound's gap is typically 0.6 to 1.1 eV too narrow, and can close.", "With spin–orbit coupling a gap in r²SCAN+rVV10 is usually too narrow, so it needn't be nearer the real one than the gap without."], "caution": "Some of these results are doubtful; see the notes after them.", "values": {"host_band_gap_eV": 2.07, "stable_charges": [2, 0, -1, -2], "transition_levels": [{"charges": "+2/0", "above_valence_band_eV": 0.7, "below_conduction_band_eV": 1.37}, {"charges": "0/-1", "above_valence_band_eV": 1.45, "below_conduction_band_eV": 0.62}, {"charges": "-1/-2", "above_valence_band_eV": 1.48, "below_conduction_band_eV": 0.58}]}, "structure": {"cell": {"a": 6.078, "b": 6.281, "c": 11.382}, "sites": [["Ag", "4c", 0, 0.25, 0.1107], ["Al", "4c", 0, 0.25, 0.6164], ["Te", "4a", 0.7328, 0, 0.25], ["Se", "4b", 0.25, 0.9593, 0]], "relaxed_in": "r²SCAN+rVV10", "starting_structure": "a calculated one, made by putting other elements into a structure from the Materials Project or the Crystallography Open Database and relaxing it with the learned potential PET-OMat"}, "ground_state": {"method": "r²SCAN+rVV10", "program": "our DFT code", "energy_above_hull_meV_per_atom": 27, "magnetic_order": "none"}, "notes_on_the_results": {"notes": ["VASP then ran HSE06 on five of the defect's structures and on the perfect cell, with the atoms held. Those are the states that were stable in r²SCAN or might become so, and the hybrid hasn't tested any other charge. The valence-band top is the perfect cell's highest level, moved by r²SCAN's step from its k-point to the true top, and the gap of 2.1 eV is HSE06's by our DFT code. These values leave out spin–orbit coupling, which narrows the ground state's gap by 0.14 eV.", "As the Fermi level rises through the gap, the defect's charge goes from +2 to 0, then −1, then −2. (+2/0) lies 0.70 eV above the valence-band top and 1.37 eV below the conduction-band bottom. It takes more than one electron at once (negative U), and there the charge +1 lies 0.60 eV higher. (0/−1) lies 1.45 eV above the valence-band top and 0.62 eV below the conduction-band bottom. (−1/−2) lies 1.48 eV above the valence-band top and 0.58 eV below the conduction-band bottom.", "Counting from the valence-band top, the study from r²SCAN+rVV10's energies, in the same gap, has (+2/0) at 0.51 eV; (0/−2) at 1.42 eV.", "At a charge of +2, one Al atom nearby moves 1.0 Å away from the site, and then has 2 Se at 2.34 Å, 1 Te at 2.56 Å and 1 Ag at 2.82 Å, while one other Al atom moves 0.8 Å away from the site. At a charge of 0, one Ag atom nearby moves 1.4 Å towards the site, and then has 1 Ag at 2.70 Å, 2 Al at 2.89 Å, 2 Se at 3.04 Å and 1 Te at 3.27 Å, while one other Ag atom moves 1.2 Å towards the site. At a charge of −1, with one unpaired electron and 60% of the atoms' spin on two Ag, two Al and one Se, one Ag atom nearby moves 1.9 Å towards the site, and then has 2 Al at 2.58 to 2.81 Å and 2 Ag at 2.76 to 3.25 Å, while one other Ag atom moves 1.4 Å towards the site. At a charge of −2, one Ag atom nearby moves 2.4 Å, into the empty site, and then has 2 Al at 2.55 Å and 2 Ag at 2.67 Å, while 2 other Ag atoms move 1.4 to 2.0 Å.", "At a charge of −2 it has in effect become Ag on Te's site beside a vacancy of Ag. No barrier to that change was calculated, so a plain vacancy may persist, with other levels. Only the nearest neighbours are listed, so longer bonds may be left out.", "The charge −1 is stable by only 0.02 eV, which is within this method's error, so it may not be stable at all."]}, "run_times": {"this_property": ["Our DFT code, r²SCAN single point, 2 runs (8 atoms): 12 s (48 k-points) and 19 s (180 k-points) on 4 vCPUs (AMD EPYC).", "Our DFT code, r²SCAN single point with band energies, 2 runs (8 atoms, 48 k-points): 9 s (bands at 4 k-points) and 21 s (bands at 76 k-points) on 4 vCPUs (AMD EPYC).", "Our DFT code, HSE06 single point with band energies (8 atoms, 48 k-points, bands at 2 k-points): 57 s on 16 vCPUs (AMD EPYC).", "Our DFT code, r²SCAN single point with band energies (8 atoms, 5×5×5 k-mesh, bands at 4 k-points): 12 s on 4 vCPUs (AMD EPYC).", "Our DFT code, r²SCAN DFPT Γ-point phonons, permittivity and Born charges with their ground state (8 atoms, 72 k-points, 6×6×6 k-mesh for the density and further k-points of its own for the field's response): 56 s on 16 vCPUs (AMD EPYC).", "pydefect, finite-size charge corrections, 27 runs: 2 to 4 s each on 4 vCPUs, summing to 76 s.", "Its runs, timed or not, include those on the perfect crystal, and the semilocal search for the defect's structures."]}}